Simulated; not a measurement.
{"formula": "Ag2SnTe2S", "space_group": "Cmc2_1", "property": "point defect", "of": {"defect": "Sr on Ag's site"}, "method": {"name": "r²SCAN+rVV10 supercell at one k-point, searched from several starting structures in PBEsol, corrected for its size, and set against HSE06's band edges", "program": "VASP 6.6.1, with our DFT code for the band edges and the permittivity, and pydefect 0.10.1 for the correction"}, "notes": ["Only the nearest neighbours are listed, so longer bonds may be left out.", "The remaining notes are on the crystal's structure and ground state.", "r²SCAN+rVV10 puts Cu's and Ag's filled d levels too high, so such a compound's gap is typically 0.6 to 1.1 eV too narrow, and can close."], "caution": "Some of these results are doubtful; see the notes after them.", "structure": {"cell": {"a": 13.343, "b": 7.507, "c": 7.085}, "sites": [["Ag", "8b", 0.1448, 0.1743, 0], ["Sn", "4a", 0, 0.3425, 0.4975], ["Te", "8b", 0.1694, 0.1762, 0.6142], ["S", "4a", 0, 0.3503, 0.1368]], "relaxed_in": "r²SCAN+rVV10", "starting_structure": "a calculated one from the Alexandria database"}, "values": {"stable_charges": null, "transition_levels": null, "formation_energy_with_fermi_level_at_valence_band_top_eV": null, "formation_energy_with_fermi_level_in_mid_gap_eV": null}, "ground_state": {"method": "r²SCAN+rVV10", "program": "our DFT code", "energy_above_hull_meV_per_atom": 72, "magnetic_order": "none"}, "notes_on_the_results": {"notes": ["Charges from +1 to −1 were calculated, in a supercell of 48 atoms whose images lie 10.3 Å apart. There, at one mean-value k-point, away from Γ, VASP relaxed ten defect structures with PBEsol, and then, with r²SCAN+rVV10, the best at each charge that the defect held. A relaxation stops, often at its first step in the second functional, once it is predicted to gain under 4 meV more in the first or 8 meV in the second, and that gain is counted. One that runs out of steps may have up to 50 meV left. The size correction (after Kumagai and Oba) uses a static permittivity of 12.3 to 13.9 by axis, from our DFT code's perturbation theory with r²SCAN. That functional gives this crystal a direct gap of only 0.28 eV, so the permittivity is a rough one, from a coarse k-mesh that avoids the points of high symmetry.", "The band edges are HSE06's, by our DFT code, 0.6 eV apart. Aligned by the mean electrostatic potential, HSE06's valence-band top lies 0.30 eV below r²SCAN+rVV10's, and its conduction-band bottom 0.14 eV above r²SCAN+rVV10's, whose gap is 0.15 eV with the supercell's settings. These values leave out spin–orbit coupling, which narrows the ground state's gap by 0.04 eV. Unless it is said below, a deep level stays put while those edges move, so its depth changes by that edge's shift.", "The defect's levels aren't settled, since at a charge of −1 the whole cell rearranged. Started from the same rearrangement, the perfect supercell gains nothing that matters in PBEsol, so the rearrangement is the defect's own, and reaches too far for this cell.", "The study goes on without counting those runs of the defect, so none of the numbers below is settled. That leaves no calculated state at a charge of −1, though one there may be stable. It may lie far lower, so any formation energy below may be far too high, and any charge beyond those that were calculated is a guess. As the Fermi level rises through the gap, the defect's charge goes from +1 to 0. (+1/0) lies 0.53 eV above the valence-band top and 0.06 eV below the conduction-band bottom.", "At a charge of +1, it has 1 S at 2.88 Å and 4 Te at 3.18 to 3.53 Å, where Ag had 1 S at 2.53 Å and 3 Te at 2.75 to 2.84 Å, and lies 0.7 Å off the site, and one Te atom has moved 0.9 Å away from the defect's site. At a charge of 0, with one unpaired electron and 63% of the atoms' spin on one Sn, one S and two Te, it has 1 S at 2.88 Å and 4 Te at 3.20 to 3.47 Å, where Ag had 1 S at 2.53 Å and 3 Te at 2.75 to 2.84 Å, and lies 0.8 Å off the site, and one Te atom has moved 0.9 Å away from the defect's site.", "Formation energy, not settled: 1.34 eV with the Fermi level in mid-gap (1.05 eV at the valence-band top and 1.58 eV at the conduction-band bottom), under the conditions of growth that favour the defect most, with chemical potentials, counted from the elements at 0 K, of −4.71 eV for Sr and −0.12 eV for Ag, in equilibrium with elemental Te, solid Ag₂Te from the Materials Project, solid SnS₂ from the Materials Project, solid AgSnTe₂ (structure by analogy) and solid SrSnS₃ from the Materials Project. These energies put the crystal 72 meV per atom above its competing phases of other formulas, so it is taken as level with them, which narrows the chemical potentials' range or fixes them.", "At a charge of −1 at least one starting structure didn't settle, or rearranged the whole cell, and is left out. Not every starting structure settled in the search for a distortion that traps an electron at a charge of +1, so a lower state at a charge of 0 may have been missed.", "These further numbers aren't settled. A state at a charge of −1 isn't counted, since the whole cell rearranged. If it is counted, then by r²SCAN+rVV10's own states, at +1, 0 and −1, (+1/−1) lies 0.21 eV below the conduction-band bottom. At a charge of 0 the search for a trapped electron found one that is bound by 0.03 eV, but only 21% of it lies on its leading atom. The distortion that traps the electron costs 0.27 eV, so that its light would peak at 0.29 eV."], "on_the_method": {"known_error": "Twenty donors' levels were 0.15 eV from measured ones on average, but the seven deeper than 0.1 eV were 0.4 off and the worst 1.4; formation energies were 0.5 eV off for Schottky and Frenkel pairs, nearly all in halides, and a like calculation of neutral oxygen vacancies was 0.8 eV off."}}, "run_times": {"this_property": ["Our DFT code, r²SCAN single point, 2 runs (12 atoms): 15 s (36 k-points) and 29 s (120 k-points) on 4 vCPUs (AMD EPYC).", "Our DFT code, r²SCAN single point with band energies (12 atoms, 72 k-points, bands at 85 k-points): 23 s on 16 vCPUs (AMD EPYC).", "Our DFT code, r²SCAN single point with band energies, 2 runs (12 atoms, 72 k-points): 23 s (bands at 4 k-points) and 27 s (bands at 12 k-points) on 4 vCPUs (AMD EPYC).", "Our DFT code, HSE06 single point with band energies, 2 runs (12 atoms, 48 k-points): 3.9 min (bands at 3 k-points) and 4.5 min (bands at 4 k-points) on 16 vCPUs (AMD EPYC).", "Our DFT code, HSE06 single point (12 atoms, 48 k-points): 3.8 min on 16 vCPUs (AMD EPYC).", "Our DFT code, r²SCAN single point with band energies (12 atoms, 64 k-points, bands at 4 k-points): 20 s on 4 vCPUs (AMD EPYC).", "Our DFT code, r²SCAN DFPT permittivity and Born charges with their ground state (12 atoms, 3×3×3 k-mesh): 4.3 min on 16 vCPUs (AMD EPYC).", "Our DFT code, r²SCAN DFPT Γ-point phonons with their ground state (12 atoms, 3×3×3 k-mesh): 34 min on 16 vCPUs (AMD EPYC).", "pydefect, finite-size charge corrections, 17 runs: 2 to 4 s each on 4 vCPUs, summing to 49 s.", "Its runs, timed or not, include those on the perfect crystal, and any on an element, but not those behind its hull of competing phases."]}}